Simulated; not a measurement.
{"material": "amorphous SiO₂/largely crystalline HfO₂ with an oxide layer of 50% Gd and 50% Sm, at 3.6×10¹⁴ cations/cm²", "family": "thinner and thicker dipole layers between amorphous silica and largely crystalline hafnia", "design": {"dopant": "Sm", "codopant": "Gd", "share": 50, "cations": 4}, "added_cations_1e14_per_cm2": {"Gd": 1.81, "Sm": 1.81}, "method": "Learned potentials made this structure. NEP89 quenched the two films, and PET-MAD relaxed them, and then, with every mass set to 25 u, melted the middle of the stack at 5000 K, held it at 3200 K for 4.5 ps, cooled it to 1400 K in 9 ps and then to 100 K, and relaxed it. r²SCAN in VASP at 420 eV (PAW, Γ point, dipole correction) then relaxed it for up to 12 steps, towards 0.12 eV/Å. Atoms tagged 0 stayed where the potentials put them, and those tagged 2 moved as one body. A threshold shift is the vacuum step of a blank, which is the same stack with a layer of HfO₂, less this stack's. The learned potential is poor for open 4f shells, so it melted Y in place of Gd, and only the DFT relaxation tells the two apart. There Gd is trivalent, with its 4f electrons held in the core, so their levels are left out of the gap. The learned potential is poor for open 4f shells, so it melted Y in place of Sm, and only the DFT relaxation tells the two apart. There Sm is trivalent, with its 4f electrons held in the core, so their levels are left out of the gap. Our DFT code has no PAW file of Eu, Gd or Yb with 4f in the core, so VASP calculated these cells. The undoped ones are our DFT code's. The blank's layer has as many cations as this one. What HSE06 adds to the blank is taken from a blank with eight. No cell was tested for whether bonds still join the silica to the hafnia.", "check_against_measurements": "At this dose the method failed its check. With La, Al and Y, mean shifts from the blank were 0.165 V off, where predicting no shift gives 0.166, though the three came out in the measured order. From the stack with no layer, which wasn't the check's zero, they were 0.05 V off. The measured values were interpolated or scaled from other doses, and the other elements and quantities are unchecked at this one. Measured with Gd alone, in other stacks: about −0.35 V from a cap of unknown dose, though +0.11 V without the gate's silicon overlayer (Caraveo-Frescas et al., Applied Physics Letters, 2012). No measured shift was compared for Sm.", "limits": "There is no silicon channel, gate metal or fixed charge, and the layer was put at the interface by hand. The potentials have no explicit long-range electrostatics. PET-MAD's energies favour large dipoles more than r²SCAN's do, so it probably exaggerates differences between layers. The slab's free faces can set its gap. The melt's height is fixed by an assumed volume for each oxide, which the added thickness mostly repeats.", "note": "This is one small glass. Its step scatters from glass to glass by 0.6 to 1.2 V, depending on the layer, so only the mean of many is a prediction. A state's shares are of its weight inside VASP's PAW spheres, and another division would give other shares.", "caution": "Some of these results are doubtful; see the notes after them.", "zero_of_the_shifts": "The blank only adds HfO₂ to HfO₂, which should shift nothing, yet its vacuum step lies 0.21 ± 0.05 V from that of the stack with no layer, for an unknown cause. So the zero of these shifts is unsure by about that much, and those from the blank were mostly more negative than the measured ones.", "threshold_shift_of_all_cells_V": {"mean": -0.301, "standard_error": 0.076, "cells": 128, "mean_from_the_stack_with_no_layer": -0.088}, "r2SCAN": {"vacuum_step_hafnia_less_silica_eV": -0.596, "slab_gap_eV": 4.308, "highest_filled_state_shares": {"Si": 0.0, "O": 0.94, "Hf": 0.06, "Sm": 0.0, "Gd": 0.0}, "lowest_empty_state_shares": {"Si": 0.01, "O": 0.15, "Hf": 0.77, "Sm": 0.03, "Gd": 0.04}, "threshold_shift_V": -1.228, "largest_force_left_eV_per_angstrom": 0.1, "dopants": {"Gd": {"effective_coordination_number": 5.05, "oxygen_bond_angstrom": 2.295, "share_of_its_oxygens_on_Si": 0.64, "share_of_its_oxygens_on_Hf": 0.73}, "Sm": {"effective_coordination_number": 5.62, "oxygen_bond_angstrom": 2.359, "share_of_its_oxygens_on_Si": 0.25, "share_of_its_oxygens_on_Hf": 0.83}}, "Si_O_Si_bridges": 42, "oxygens_on_one_Si": 12, "O_O_bonds": 0}, "structure_from_the_learned_potentials": {"cell_angstrom": [10.5, 10.5, 28.0], "elements": "Si O Si O O O O O O Si O O Si O O O Si O O O Si O O O Si O O O O O Si O Si Si Si Si Si Si O O O O O Si Si O O O Si O O Si O Si Si O O Si O Si O O O O Si O O O O O Si O O Hf O O O O O O O O Hf Hf O Hf O O Hf O O O O O O O O O Hf Hf Hf Hf Hf Hf Hf O Hf O O O O O Hf Hf Hf Hf O O O Hf O O O Hf O O O Hf O O O O O Hf Hf O O O O Hf O Hf O O Sm O O O O Sm Gd Gd O O", "tags": "0010100110000100011111110000010100001110001101101101011001100100011011102112212211121121212121122212121112211112112122112222112222121221121212211111111111", "positions_angstrom": [[4.132, 8.754, 5.932], [2.688, 8.373, 5.23], [1.887, 0.281, 13.252], [7.721, 10.191, 6.293], [8.177, 8.364, 12.106], [3.812, 10.216, 6.54], [1.936, 1.716, 6.05], [6.919, 2.201, 10.412], [2.346, 9.322, 12.565], [5.612, 3.394, 6.644], [0.353, 2.418, 8.14], [10.269, 0.332, 6.646], [8.254, 7.881, 8.467], [1.988, 2.563, 10.517], [8.756, 3.938, 7.902], [3.432, 5.638, 8.35], [9.342, 2.672, 8.733], [6.575, 2.362, 13.045], [1.429, 6.548, 12.55], [5.116, 4.154, 10.826], [7.659, 9.762, 12.651], [4.462, 1.808, 10.35], [9.734, 2.532, 10.321], [1.391, 6.104, 9.864], [0.407, 1.832, 6.602], [3.043, 1.366, 8.32], [9.001, 9.326, 8.45], [4.945, 4.82, 6.22], [0.233, 7.231, 5.551], [3.804, 4.478, 17.56], [9.237, 6.753, 5.99], [3.153, 7.98, 10.052], [8.638, 3.799, 6.275], [2.546, 6.866, 8.975], [3.883, 5.871, 6.795], [1.753, 7.31, 6.077], [0.663, 6.792, 11.146], [7.776, 0.142, 15.533], [2.456, 10.482, 10.333], [9.83, 2.774, 5.774], [2.514, 5.866, 5.9], [5.71, 3.415, 8.248], [0.339, 3.792, 12.202], [2.217, 9.021, 10.93], [7.04, 8.724, 6.074], [8.504, 0.628, 12.18], [0.715, 8.409, 10.816], [8.46, 1.379, 8.256], [5.576, 3.01, 9.843], [0.88, 1.201, 12.334], [4.424, 7.41, 6.82], [8.156, 6.931, 11.352], [5.634, 8.903, 5.27], [6.478, 5.674, 13.454], [0.546, 2.495, 11.327], [9.16, 6.843, 7.613], [8.917, 5.226, 5.562], [2.951, 1.43, 9.879], [7.749, 7.27, 9.84], [3.354, 1.25, 6.751], [6.888, 8.104, 7.595], [9.638, 6.309, 11.315], [7.098, 3.296, 5.978], [4.581, 2.198, 6.24], [8.854, 0.055, 7.406], [5.093, 4.86, 13.657], [6.276, 10.43, 12.014], [1.863, 7.658, 7.697], [7.158, 5.842, 11.985], [7.557, 4.796, 14.389], [7.084, 1.398, 11.816], [8.114, 7.74, 5.327], [9.121, 1.596, 22.716], [8.799, 3.411, 18.563], [7.648, 5.015, 19.147], [6.312, 1.593, 22.766], [9.122, 5.098, 22.713], [5.755, 7.526, 17.956], [1.382, 3.344, 20.954], [3.877, 8.594, 22.717], [0.131, 8.945, 18.92], [3.034, 0.131, 16.89], [9.088, 10.23, 18.581], [10.416, 10.342, 22.342], [8.189, 1.57, 18.989], [2.188, 3.422, 18.241], [3.872, 1.6, 22.712], [2.194, 5.818, 15.079], [7.749, 1.595, 21.243], [2.3, 2.895, 16.303], [3.913, 6.844, 20.757], [2.367, 1.596, 19.114], [9.127, 8.596, 22.716], [4.482, 6.389, 16.0], [4.751, 9.341, 15.242], [3.869, 5.098, 22.717], [6.311, 5.094, 22.767], [3.906, 3.351, 20.757], [0.702, 7.055, 18.664], [5.166, 6.845, 22.343], [5.815, 7.759, 15.783], [2.5, 5.096, 21.241], [9.072, 5.46, 15.781], [6.997, 2.858, 15.072], [3.676, 4.521, 15.48], [6.632, 3.345, 20.953], [10.418, 6.845, 22.338], [7.973, 8.621, 19.162], [0.146, 3.3, 17.914], [0.197, 0.532, 17.556], [4.967, 2.817, 15.28], [9.158, 3.344, 20.759], [0.981, 4.881, 13.719], [4.248, 0.706, 15.476], [7.748, 5.095, 21.242], [1.893, 10.237, 18.428], [9.161, 10.343, 20.759], [1.062, 5.095, 22.764], [9.643, 6.122, 17.739], [7.59, 6.87, 18.364], [1.061, 1.594, 22.77], [6.318, 8.596, 22.768], [6.635, 10.344, 20.951], [5.161, 3.345, 22.34], [7.642, 9.634, 14.274], [6.35, 0.913, 15.799], [6.637, 6.846, 20.956], [5.169, 10.343, 22.341], [1.385, 10.345, 20.954], [3.911, 10.342, 20.76], [1.643, 7.536, 17.018], [9.161, 6.846, 20.756], [7.623, 6.825, 16.355], [2.504, 8.596, 21.243], [2.498, 1.595, 21.243], [8.203, 9.807, 16.81], [1.954, 5.358, 19.073], [1.388, 6.847, 20.949], [10.195, 6.59, 14.646], [10.412, 3.344, 22.343], [1.13, 10.383, 14.627], [7.753, 8.595, 21.244], [1.068, 8.593, 22.766], [2.605, 8.434, 19.147], [1.478, 7.832, 14.855], [7.962, 3.69, 16.719], [8.652, 1.477, 15.172], [6.3, 7.163, 13.98], [2.643, 3.748, 13.744], [3.798, 6.642, 18.22], [4.308, 3.108, 12.566], [0.385, 1.879, 15.803], [10.268, 3.933, 15.075], [3.314, 1.032, 13.646]]}, "structure_after_r2SCAN": {"cell_angstrom": [10.5, 10.5, 28.0], "elements": "Si O Si O O O O O O Si O O Si O O O Si O O O Si O O O Si O O O O O Si O Si Si Si Si Si Si O O O O O Si Si O O O Si O O Si O Si Si O O Si O Si O O O O Si O O O O O Si O O Hf O O O O O O O O Hf Hf O Hf O O Hf O O O O O O O O O Hf Hf Hf Hf Hf Hf Hf O Hf O O O O O Hf Hf Hf Hf O O O Hf O O O Hf O O O Hf O O O O O Hf Hf O O O O Hf O Hf O O Sm O O O O Sm Gd Gd O O", "tags": "0010100110000100011111110000010100001110001101101101011001100100011011102112212211121121212121122212121112211112112122112222112222121221121212211111111111", "positions_angstrom": [[4.132, 8.754, 5.932], [2.688, 8.373, 5.23], [1.851, 0.445, 13.216], [7.721, 10.191, 6.293], [8.138, 8.554, 12.105], [3.812, 10.216, 6.54], [1.936, 1.716, 6.05], [6.926, 2.387, 10.442], [2.32, 9.455, 12.576], [5.612, 3.394, 6.644], [0.353, 2.418, 8.14], [10.269, 0.332, 6.646], [8.254, 7.881, 8.467], [1.991, 2.654, 10.486], [8.756, 3.938, 7.902], [3.432, 5.638, 8.35], [9.342, 2.672, 8.733], [6.495, 2.579, 13.057], [1.462, 6.703, 12.529], [5.048, 4.318, 10.757], [7.585, 9.942, 12.654], [4.47, 1.926, 10.339], [9.724, 2.605, 10.312], [1.36, 6.161, 9.873], [0.407, 1.832, 6.602], [3.043, 1.366, 8.32], [9.001, 9.326, 8.45], [4.945, 4.82, 6.22], [0.233, 7.231, 5.551], [3.649, 4.894, 17.519], [9.237, 6.753, 5.99], [3.144, 8.012, 10.049], [8.638, 3.799, 6.275], [2.546, 6.866, 8.975], [3.883, 5.871, 6.795], [1.753, 7.31, 6.077], [0.663, 6.919, 11.139], [7.654, 0.442, 15.495], [2.53, 10.564, 10.371], [9.83, 2.774, 5.774], [2.514, 5.866, 5.9], [5.71, 3.415, 8.248], [0.343, 3.927, 12.161], [2.248, 9.101, 10.93], [7.04, 8.724, 6.074], [8.45, 0.816, 12.238], [0.731, 8.528, 10.782], [8.46, 1.379, 8.256], [5.565, 3.134, 9.851], [0.841, 1.311, 12.266], [4.424, 7.41, 6.82], [8.148, 7.092, 11.393], [5.634, 8.903, 5.27], [6.345, 5.932, 13.403], [0.542, 2.622, 11.296], [9.16, 6.843, 7.613], [8.917, 5.226, 5.562], [2.973, 1.515, 9.876], [7.774, 7.33, 9.858], [3.354, 1.25, 6.751], [6.888, 8.104, 7.595], [9.639, 6.479, 11.403], [7.098, 3.296, 5.978], [4.581, 2.198, 6.24], [8.854, 0.055, 7.406], [4.959, 5.121, 13.591], [6.223, 10.625, 11.994], [1.863, 7.658, 7.697], [7.126, 6.008, 11.98], [7.396, 5.095, 14.394], [7.039, 1.601, 11.86], [8.114, 7.74, 5.327], [8.904, 2.121, 22.638], [8.616, 3.892, 18.529], [7.499, 5.551, 19.055], [6.096, 2.119, 22.688], [8.905, 5.624, 22.635], [5.689, 7.98, 17.749], [1.166, 3.87, 20.876], [3.661, 9.12, 22.639], [-0.046, 9.426, 18.819], [2.866, 0.574, 16.87], [8.912, 10.715, 18.55], [10.2, 10.868, 22.264], [8.006, 2.054, 18.936], [1.99, 3.917, 18.205], [3.656, 2.126, 22.634], [1.953, 5.956, 15.162], [7.533, 2.121, 21.165], [2.125, 3.302, 16.31], [3.697, 7.369, 20.679], [2.177, 2.11, 19.066], [8.911, 9.122, 22.638], [4.302, 6.758, 15.824], [4.562, 9.652, 15.213], [3.653, 5.624, 22.639], [6.094, 5.619, 22.689], [3.69, 3.877, 20.679], [0.566, 7.543, 18.613], [4.95, 7.37, 22.265], [5.691, 8.073, 15.624], [2.284, 5.622, 21.163], [8.953, 5.803, 15.726], [6.883, 3.165, 15.072], [3.541, 4.82, 15.465], [6.416, 3.871, 20.875], [10.202, 7.37, 22.26], [7.761, 9.136, 19.099], [-0.042, 3.876, 17.91], [0.029, 1.067, 17.564], [4.839, 3.098, 15.249], [8.942, 3.869, 20.681], [0.844, 5.091, 13.695], [4.139, 1.019, 15.47], [7.532, 5.621, 21.164], [1.708, 10.757, 18.416], [8.944, 10.869, 20.681], [0.846, 5.621, 22.686], [9.514, 6.657, 17.637], [7.526, 7.38, 18.225], [0.845, 2.12, 22.692], [6.102, 9.122, 22.69], [6.419, 10.87, 20.872], [4.945, 3.871, 22.262], [7.501, 9.859, 14.286], [6.225, 1.189, 15.79], [6.42, 7.372, 20.878], [4.952, 10.869, 22.263], [1.169, 10.871, 20.876], [3.695, 10.867, 20.682], [1.584, 7.884, 16.987], [8.945, 7.372, 20.678], [7.5, 7.173, 16.207], [2.288, 9.122, 21.165], [2.282, 2.121, 21.165], [8.18, 10.149, 16.758], [1.776, 5.847, 19.036], [1.172, 7.372, 20.87], [10.079, 6.837, 14.528], [10.196, 3.869, 22.265], [1.056, 10.608, 14.581], [7.537, 9.121, 21.166], [0.852, 9.119, 22.688], [2.389, 8.955, 19.096], [1.48, 8.091, 14.764], [7.814, 4.05, 16.677], [8.497, 1.788, 15.106], [6.137, 7.457, 13.818], [2.519, 3.986, 13.75], [3.664, 7.132, 18.138], [4.199, 3.325, 12.548], [0.302, 2.178, 15.686], [10.062, 4.209, 14.989], [3.237, 1.254, 13.612]]}, "notes_on_the_results": {"known_limit": "Where our DFT code holds a lanthanide's 4f shell in the core, it uses pslibrary's PAW files with an added f projector. That projector was set by agreement with VASP, so a repeat in VASP isn't wholly independent. "}, "run_times": ["melt and quench of 2 cells with the learned potential PET-MAD, 64 runs (154 atoms): 2,703 to 4,880 s each on 4 vCPUs (AMD EPYC).", "r²SCAN relaxation in VASP, 128 runs (154 atoms): 825 to 3,685 s each on 16 vCPUs (AMD EPYC, Intel Xeon).", "HSE06 single point in VASP, 4 runs (154 atoms): 1,452 to 1,565 s each on 16 vCPUs (AMD EPYC)."]}